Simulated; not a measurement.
{"formula": "Pt2Te", "space_group": "C2/m", "property": "electric field gradients and quadrupole couplings", "method": {"name": "r²SCAN", "program": "dft", "known_error": "These runs use's own PAW data, which differ from the ground state's."}, "notes": ["The gradients are for atoms at rest. Vzz is the tensor's principal value of largest size. A site's number counts its element's sites in the structure's order.", "Spin–orbit coupling is left out, which can move the gradients at and beside Pt and Te. In our tests it moved some heavy elements' by next to nothing, and Bi's in Bi₂Se₃ by over half."], "caution": "Some of these results are doubtful; see the notes after them.", "values": {"sites": {"Pt1": {"Vzz_1e21_V_per_m2": 3.22, "asymmetry": 0.28, "Vzz_axis": "at 67° to its shortest bond (to Te)"}, "Pt2": {"Vzz_1e21_V_per_m2": 5.46, "asymmetry": 0.93, "Vzz_axis": "at 29° to its shortest bond (to Te)"}, "Te": {"Vzz_1e21_V_per_m2": 9.19, "asymmetry": 0.6}}}, "structure": {"cell": {"a": 11.647, "b": 3.826, "c": 5.274, "beta": 99.16}, "sites": [["Pt", "4i", 0.0176, 0, 0.2576], ["Pt", "4i", 0.3181, 0, 0.672], ["Te", "4i", 0.3636, 0, 0.1945]], "relaxed_in": "r²SCAN", "starting_structure": "a calculated one from the Alexandria database"}, "ground_state": {"method": "r²SCAN", "program": "dft", "energy_above_hull_meV_per_atom": 75, "magnetic_order": "none"}, "notes_on_the_results": {"notes": ["At Pt1, a coarser mesh of k-points changes the gradient by 16%.", "At Pt2, a coarser mesh of k-points changes the gradient by 5%.", "By Löwdin's projections in the DFT code, Pt1's d orbitals hold 9.01 electrons, and dxy + dx²−y² − (dxz + dyz)/2 − dz² is −0.06, with z along the axis of Vzz; Pt2's d orbitals hold 9.10 electrons, and dxy + dx²−y² − (dxz + dyz)/2 − dz² is +0.06, with z along the axis of Vzz. These counts move charge from anions to cations, so they compare only between sites with like neighbours, and to about 0.03 electron. A positive imbalance makes Vzz more positive, but uneven p orbitals, which aren't counted, often outweigh it.", "The gradient at Pt1 and Pt2 is what is left of large parts that cancel.", "At Te, a coarser mesh of k-points may change the gradient by up to a quarter, or by 0.04 × 10²¹ V/m² where it is small.", "We haven't compared a gradient at Pt1 and Pt2 with measurement, so the known error doesn't cover it.", "Where the asymmetry is near 1, Vzz's sign and axis say little."]}, "run_times": {"this_property": ["r²SCAN single point with electric field gradients (6 atoms, 3,528 k-points): 2.3 min on 16 vCPUs (Intel Xeon).", "r²SCAN single point with electric field gradients on a coarser k-mesh as a check (6 atoms, 1,764 k-points): 48 s on 4 vCPUs (Intel Xeon).", "r²SCAN single point (6 atoms, 800 k-points): 36 s on 4 vCPUs (AMD EPYC).", "Together these used 43 vCPU-minutes."]}}